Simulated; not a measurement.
{"formula": "YCuS2", "space_group": "Pnma", "property": "point defect", "of": {"defect": "interstitial Y"}, "method": {"name": "r²SCAN supercell at one k-point, searched from several starting structures in PBEsol, corrected for its size, and set against HSE06's band edges", "program": "VASP 6.6.1, with our DFT code for the band edges and the permittivity, and pydefect 0.10.1 for the correction", "known_error": "This sort of defect wasn't checked systematically, but donors' levels deeper than 0.1 eV were 0.4 eV from measured ones on average, and anion vacancies' 0.6 eV; formation energies were 0.5 eV off for Schottky and Frenkel pairs, nearly all in halides, and a like calculation of neutral oxygen vacancies was 0.8 eV off."}, "notes": ["Charges from +3 to −3 were calculated, in a supercell of 64 atoms whose images lie 10.1 Å apart. There, at one mean-value k-point, away from Γ, VASP relaxed 23 defect structures with PBEsol, and then, with r²SCAN, the best at each charge that the defect held. A relaxation stops, often at its first step in the second functional, once it is predicted to gain under 4 meV more in the first or 8 meV in the second, and that gain is counted. One that runs out of steps may have up to 50 meV left. The size correction (after Kumagai and Oba) uses a static permittivity of 13.3 to 16.0 by axis.", "The remaining notes are on the crystal's structure and ground state.", "r²SCAN puts Cu's and Ag's filled d levels too high, so such a compound's gap is typically 0.6 to 1.1 eV too narrow, and can close."], "caution": "Some of these results are doubtful; see the notes after them.", "values": {"host_band_gap_eV": 2.67, "stable_charges": [3, 2, 1, 0], "transition_levels": [{"charges": "+3/+2", "above_valence_band_eV": 1.61, "below_conduction_band_eV": 1.06}, {"charges": "+2/+1", "above_valence_band_eV": 2.06, "below_conduction_band_eV": 0.61}, {"charges": "+1/0", "above_valence_band_eV": 2.53, "below_conduction_band_eV": 0.14, "kind": "probably a shallow donor"}], "formation_energy_with_fermi_level_at_valence_band_top_eV": {"+3": -0.67, "+2": 0.95, "+1": 3.0, "0": 5.54}, "formation_energy_with_fermi_level_in_mid_gap_eV": 3.34, "growth_for_these_energies": {"favours_the_defect": "most", "chemical_potentials_from_elements_at_0_K_eV": {"Y": -4.84}, "in_equilibrium_with": ["elemental Cu", "solid Y₂S₃ (structure by analogy)"]}, "opposite_growth": {"chemical_potentials_from_elements_at_0_K_eV": {"Y": -5.49}, "in_equilibrium_with": ["solid Y₂S₃ (structure by analogy)", "solid CuS from the Materials Project"], "adds_to_formation_energy_eV": 0.65}, "unpaired_electrons": {"+3": 0, "+2": 1, "+1": 0, "0": 1}, "capture_of_a_carrier": {"charge_before": 2, "captures": "hole", "zero_phonon_line_eV": 1.61, "relaxation_energy_eV": 0.31, "mean_phonon_energy_meV": 27, "huang_rhys_factor": 11.6, "classical_barrier_to_nonradiative_capture_eV": 1.35, "emission_peak_if_radiative_eV": 1.3, "emission_width_at_300_K_eV": 0.31}}, "structure": {"cell": {"a": 13.454, "b": 3.946, "c": 6.245}, "sites": [["Y", "4c", 0.1345, 0.25, 0.0023], ["Cu", "4c", 0.4565, 0.25, 0.1218], ["S", "4c", 0.2979, 0.25, 0.2562], ["S", "4c", 0.4612, 0.25, 0.7461]], "relaxed_in": "r²SCAN", "starting_structure": "a measured one from the Crystallography Open Database"}, "ground_state": {"method": "r²SCAN", "program": "our DFT code", "energy_above_hull_meV_per_atom": 0, "magnetic_order": "none"}, "notes_on_the_results": {"notes": ["Aligned by the mean electrostatic potential, HSE06's valence-band top lies 0.65 eV below r²SCAN's, and its conduction-band bottom 0.10 eV above r²SCAN's, whose gap is 1.92 eV with the supercell's settings. Unless it is said below, a deep level stays put while those edges move, so its depth changes by that edge's shift.", "At a charge of 0 the electron has a wide orbital made of the band's own states, so that electron's energy is counted from the conduction-band bottom, and moves with it from r²SCAN to HSE06.", "At a charge of +3, it has 6 S at 2.64 to 2.85 Å and 3 Cu at 2.98 to 3.03 Å, and 2 Cu atoms have moved 1.0 to 1.2 Å off their sites. At a charge of +2, with one unpaired electron and 55% of the atoms' spin on two Y, it has 6 S at 2.66 to 2.87 Å and 3 Cu at 2.98 to 3.03 Å, and 2 Cu atoms have moved 0.9 to 1.1 Å off their sites. At a charge of +1, it has 6 S at 2.67 to 2.89 Å and 3 Cu at 2.95 to 3.03 Å, and 2 Cu atoms have moved 0.9 to 1.0 Å off their sites. At a charge of 0, with one unpaired electron and 46% of the atoms' spin on four Y, it has 6 S at 2.71 to 2.81 Å, 3 Cu at 2.89 to 2.97 Å and 2 Y at 3.23 to 3.28 Å, and 2 Cu atoms have moved 1.0 Å off their sites.", "From its element at 0 K, whatever else that would form, it costs 4.84 eV less.", "At a charge of +2 the defect can capture a hole from the valence-band top, which frees 1.61 eV. The atoms then move, by 2.3 amu^½ Å in mass-weighted distance, and give 0.31 eV to phonons, so the emission peaks at 1.30 eV. Of that relaxation, 0.13 eV is the correction for the cell's size, mostly for the ions' polarisation beyond it. The motion and its forces are only those within the cell. By the forces that set off that motion, the phonons' mean energy is 27 meV, and so the Huang–Rhys factor is 12. That makes the band 0.22 eV wide at half its height in the cold, and 0.31 eV at 300 K. The two states' parabolas cross 1.3 eV up, which is the classical barrier to capture without light. Any error in HSE06's gap passes into these energies. Stiff modes rule the phonons' mean energy, so the Huang–Rhys factor is a lower bound. In our tests in GaN, this method's emission peaks were 0.15 to 0.9 eV too low.", "With the Fermi level at the valence-band top, the formation energy is 8.35 eV at a charge of −1, 11.43 eV at −2 and 14.54 eV at −3. By these runs those charges are never stable, and in a larger cell the defect may not keep them.", "With the Fermi level less than 0.22 eV above the valence-band top its energy is below zero, so it would form until it had pushed the Fermi level back.", "The level (+1/0) is probably shallow, since nearly all of its depth is the correction for the cell's size. Each charge's spin was chosen in PBEsol, at a k-point that splits degenerate levels, so a higher one may be the true one. Only its likeliest places were calculated, so a lower one may have been missed. Only the nearest neighbours are listed, so longer bonds may be left out. Where Y has a partly filled d shell, its levels are less sure, since r²SCAN misplaces such a shell. HSE06 often makes so wide a gap too narrow, by a few tenths of an eV or, in the widest, by over 2 eV, so levels may lie further from one edge or both than is given, and one just inside the true gap may be missed. The edges' error also passes into the formation energies of charged states, and of those with a shallow or localised carrier.", "Another form of this crystal is 1 meV per atom lower, so this one may be unstable to a distortion that this supercell can't hold."]}, "run_times": {"this_property": ["Our DFT code, r²SCAN single point (16 atoms, 30 k-points): 10 s on 4 vCPUs (AMD EPYC).", "Our DFT code, HSE06 single point with band energies (16 atoms, 30 k-points, bands at 4 k-points): 1.8 min on 16 vCPUs (AMD EPYC).", "Our DFT code, r²SCAN single point with band energies (16 atoms, 64 k-points, bands at 4 k-points): 16 s on 4 vCPUs (AMD EPYC).", "Our DFT code, r²SCAN DFPT Γ-point phonons, permittivity and Born charges with their ground state (16 atoms, 48 k-points, further k-points of its own for the field's response): 88 s on 16 vCPUs (AMD EPYC).", "pydefect, finite-size charge corrections, 27 runs: 2 to 3 s each on 4 vCPUs, summing to 70 s.", "Its runs, timed or not, include those on the perfect crystal, and any on an element, but not those behind its hull of competing phases."]}}